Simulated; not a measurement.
{"formula": "Ag2BeGeS4", "space_group": "I-4", "property": "dielectric response", "method": {"name": "r²SCAN perturbation theory, at 0 K", "program": "dft", "known_error": "In our tests against measurements, in r²SCAN, electronic permittivities over 5, in transition metals' compounds, were typically 16% too high (12 crystals), and static ones under 20 in those compounds were 13% off (10, mostly measured at room temperature)."}, "notes": ["The indices and the reflectance, at normal incidence, hold well below the gap and above the vibrations, and the polarisability is by Clausius and Mossotti's relation. A single permittivity is a mean over directions, and the single index and the reflectance follow from the mean electronic permittivity. The principal indices are listed lowest first, and the birefringence is their spread.", "Tensors have x along a and y in the plane of a and b, and a Born tensor is that of the atom at its site's listed position, with a row for each direction of the field. An element's sites are numbered in the structure's order.", "The listed frequencies are harmonic, at Γ and transverse, with each degenerate set given once. Stability away from Γ wasn't calculated.", "The static permittivity is for a cell that keeps its shape, so it leaves out any part from a piezoelectric strain.", "The remaining notes are on the crystal's structure and ground state.", "r²SCAN puts Cu's and Ag's filled d levels too high, so such a compound's gap is typically 0.6 to 1.1 eV too narrow, and can close."], "structure": {"cell": {"a": 5.668, "c": 9.839}, "sites": [["Ag", "2a", 0, 0, 0], ["Ag", "2c", 0, 0.5, 0.25], ["Be", "2b", 0, 0, 0.5], ["Ge", "2d", 0, 0.5, 0.75], ["S", "8g", 0.1941, 0.2425, 0.6193]], "relaxed_in": "r²SCAN", "starting_structure": "a calculated one, made by putting other elements into a structure from the Materials Project or the Crystallography Open Database and relaxing it with the learned potential PET-OMat"}, "values": {"static_permittivity": 9.08, "electronic_permittivity": 6.46, "ionic_permittivity": 2.62, "refractive_index": 2.54, "principal_refractive_indices": [2.491, 2.565, 2.565], "birefringence": 0.074, "reflectance_below_the_gap": 0.189, "electronic_polarisability_Å3_per_formula_unit": 24.3, "static_permittivity_tensor": [[9.15, 0, 0], [0, 9.15, 0], [0, 0, 8.94]], "electronic_permittivity_tensor": [[6.58, 0, 0], [0, 6.58, 0], [0, 0, 6.21]], "born_charges_e": [{"site": "Ag1", "mean": 1.02, "tensor": [[1.08, -0.07, 0], [0.07, 1.08, 0], [0, 0, 0.89]]}, {"site": "Ag2", "mean": 1.06, "tensor": [[1.18, 0.1, 0], [-0.1, 1.18, 0], [0, 0, 0.83]]}, {"site": "Be", "mean": 1.9, "tensor": [[1.89, -0.41, 0], [0.41, 1.89, 0], [0, 0, 1.93]]}, {"site": "Ge", "mean": 3.03, "tensor": [[3.0, -0.14, 0], [0.14, 3.0, 0], [0, 0, 3.1]]}, {"site": "S", "mean": -1.75, "tensor": [[-1.59, 0.19, 0], [-0.06, -1.98, -0.69], [-0.08, -0.59, -1.69]]}], "infrared_active_frequencies_cm-1": [37, 58, 76, 113, 217, 219, 223, 276, 374, 377, 474, 512], "permittivity_that_each_adds": [0.08, 0.04, 0.04, 0.29, 0.32, 0.44, 0.15, 0.0, 0.14, 0.4, 0.26, 0.47], "other_optical_frequencies_cm-1": [248, 287, 362], "highest_polar_longitudinal_frequency_cm-1": 542}, "ground_state": {"method": "r²SCAN", "program": "dft", "energy_above_hull_meV_per_atom": 0, "magnetic_order": "none"}, "notes_on_the_results": {"notes": ["Of the 2.62 that the ions add to the mean permittivity, 0.47 comes from the vibration at 512 cm⁻¹ (kinetic energy 85% Be and 15% S), 0.44 from that at 219 cm⁻¹ (74% S and 21% Ge) and 0.40 from that at 377 cm⁻¹ (73% S and 27% Ge). The lowest vibration that adds 0.1 or more is at 113 cm⁻¹ (46% Ag, 30% Ge and 22% S), and adds 0.29. The polar vibrations' mean frequency, weighted by what each adds and taken over inverse squares, is 196 cm⁻¹. That leaves out those under 58 cm⁻¹, which together add only 0.08.", "The lowest optical vibration's kinetic energy is 83% Ag and 15% S, and the highest one's 85% Be and 15% S."]}, "run_times": {"this_property": ["r²SCAN DFPT Γ-point phonons, permittivity and Born charges with their ground state (8 atoms, 5×5×5 k-mesh, 6×6×6 k-mesh for the field's response in a reduced basis): 1.9 min on 16 vCPUs (AMD EPYC)."]}}